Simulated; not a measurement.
{"formula": "LiPr(SO4)2", "space_group": "P2_1/c", "property": "orbital make-up of the electronic states", "method": {"name": "r²SCAN, with Löwdin's projections of the states", "program": "our DFT code", "known_error": "In our tests on 61 crystals, our DFT code and VASP agreed within 0.05 eV on a centre and 1 point on a share nine times in ten, but another choice of orbitals often changes a share by 10 to 60% of itself, and typically moves a centre by 0.1 eV, or by 0.3 for an early metal's d and 0.7 for a metal's p."}, "notes": ["Our DFT code projects the states on free atoms' orbitals, made orthogonal by Löwdin's method, and our own script averages over energy, so counts and shares are approximate.", "A shell's centre is the mean energy of the middle 80% of its filled states, over all its element's atoms, and its marks are the means around their 10% and 90% points. Its count includes its share of the bonds, so a formally empty shell has one too.", "What a shell has below the lowest energy that is counted, as in the 2s bands of N, O and F, is left out, so its count can be short.", "Energies are from the valence-band top, and states are counted down to −12 eV. A shell may have gaps between its marks, so its centre is a mean and needn't be a level. Weight in a distant band can pull a mark far out, and the centre too.", "The shares of the highest filled and the lowest empty state are means over any states that are degenerate with them. Those within 0.3 eV can differ, since a flatter band nearby can outweigh that state.", "The rest of the states lies in shells that aren't named, such as most elements' outer s, or in no orbital, as between the atoms. Most metals' empty p shells aren't projected on, so their neighbours' counts and shares take in part of that weight.", "The d shell of Pr is wide enough to take in part of the neighbours' states, so its weight in the filled states can be too high.", "The remaining notes are on the crystal's structure and ground state.", "Pr is calculated as trivalent, with its 4f electrons held in the core, so their moment and levels are left out. Its PAW file is pslibrary's, regenerated with an added f projector that was set by agreement with VASP.", "Pr's filled 4f level can really lie above the anions' bands, and narrow the gap greatly.", "The gap in r²SCAN is usually too narrow, unless a real 4f level lies inside it."], "values": {"filled_shells": {"Pr 5d": {"electrons_per_atom": 1.1, "centre_eV": -4.13, "lower_mark_eV": -7.8, "upper_mark_eV": -1.0}, "S 3p": {"electrons_per_atom": 1.2, "centre_eV": -6.13, "lower_mark_eV": -6.7, "upper_mark_eV": -4.1}, "O 2p": {"electrons_per_atom": 4.9, "centre_eV": -2.8, "lower_mark_eV": -6.7, "upper_mark_eV": -0.4}}, "shares_within_0.3_eV_of_the_valence_band_top_percent": {"O 2p": 99, "the rest": 1}, "shares_within_0.3_eV_of_the_conduction_band_bottom_percent": {"Pr 5d": 79, "O 2p": 6, "S 3p": 5, "the rest": 10}, "shares_of_the_highest_filled_state_percent": {"O 2p": 99, "the rest": 1}, "shares_of_the_lowest_empty_state_percent": {"Pr 5d": 75, "S 3p": 8, "O 2p": 6, "the rest": 11}}, "structure": {"cell": {"a": 13.745, "b": 6.714, "c": 7.057, "beta": 104.73}, "sites": [["Li", "4e", 0.0543, 0.2431, 0.0087], ["Pr", "4e", 0.3145, 0.612, 0.1603], ["S", "4e", 0.1155, 0.5974, 0.801], ["S", "4e", 0.3952, 0.0712, 0.2005], ["O", "4e", 0.0159, 0.6885, 0.7799], ["O", "4e", 0.12, 0.0101, 0.1248], ["O", "4e", 0.1422, 0.032, 0.4796], ["O", "4e", 0.1956, 0.7442, 0.3431], ["O", "4e", 0.3371, 0.2439, 0.6771], ["O", "4e", 0.3623, 0.5554, 0.5215], ["O", "4e", 0.3713, 0.5541, 0.8571], ["O", "4e", 0.4976, 0.612, 0.2583]], "relaxed_in": "r²SCAN", "starting_structure": "a measured one from the Crystallography Open Database"}, "ground_state": {"method": "r²SCAN", "program": "our DFT code", "energy_above_hull_meV_per_atom": 0, "magnetic_order_without_4f_moments": "none"}, "run_times": {"this_property": ["Our DFT code, r²SCAN single point with density of states (48 atoms, 48 k-points, 360-point k-mesh for the density of states): 2.2 min on 16 vCPUs (AMD EPYC)."]}}